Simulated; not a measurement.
{"formula": "RbOH·H2O", "space_group": "Cmc2_1", "property": "Seebeck coefficient against doping and temperature", "of": {"carriers": "holes"}, "method": {"name": "Boltzmann equation at a constant relaxation time, on r²SCAN's bands with spin–orbit coupling", "program": "The DFT code and BoltzTraP2 26.3.1", "known_error": "In our only tests with gaps over 1 eV in r²SCAN, on three oxides and TiCoSb, whose gaps reach 2.2 eV, it fell short of all 14 measured coefficients, typically by a third."}, "notes": ["BoltzTraP2 interpolated the bands from 114 k-points that symmetry leaves distinct, and misses further points near the edges by about 2 meV.", "Each mass is that of one parabolic band with as many holes and the same conductivity or Seebeck coefficient.", "The values without an axis are for grains of all orientations side by side.", "While one sign of carrier conducts, the coefficient depends on how the relaxation time changes with energy, and not on its length. The second set of values has scattering in proportion to the density of states, which in doped crystals missed measurements by more, nearly always falling short, and sometimes had the wrong sign.", "Doping only moves the Fermi level in the static crystal's bands, which is crude at 10²¹ per cm³. Phonon drag and polarons are left out, and whether the crystal can be so doped or so heated isn't calculated.", "The remaining notes are on the crystal's structure and ground state.", "The gap in r²SCAN is typically 20 to 30% too narrow, by our tests."], "caution": "Some of these results are doubtful; see the notes after them.", "values": {"net_doping_per_cm3": [1e+18, 1e+19, 1e+20, 1e+21], "seebeck_coefficient_microvolt_per_K": {"300 K": [862, 664, 465, 267], "600 K": [908, 710, 511, 312], "900 K": [934, 736, 537, 338]}, "seebeck_coefficient_with_scattering_by_density_of_states_microvolt_per_K": {"300 K": [819, 621, 424, 234], "600 K": [912, 714, 516, 320], "900 K": [956, 758, 559, 362]}, "seebeck_coefficient_by_axis_microvolt_per_K": {"a": {"300 K": [866, 668, 470, 272], "600 K": [918, 719, 521, 322], "900 K": [943, 745, 546, 348]}, "b": {"300 K": [848, 650, 451, 253], "600 K": [891, 692, 494, 295], "900 K": [917, 719, 520, 321]}, "c": {"300 K": [868, 669, 471, 273], "600 K": [906, 708, 509, 310], "900 K": [929, 730, 532, 333]}}, "conductivity_over_relaxation_time_1e18_per_ohm_m_s": {"300 K": [0.0024, 0.024, 0.24, 2.3], "600 K": [0.0016, 0.016, 0.16, 1.6], "900 K": [0.0013, 0.013, 0.13, 1.3]}, "conductivity_over_relaxation_time_by_axis_1e18_per_ohm_m_s": {"a": {"300 K": [0.0034, 0.034, 0.34, 3.3], "600 K": [0.0025, 0.025, 0.25, 2.4], "900 K": [0.0021, 0.021, 0.21, 2.0]}, "b": {"300 K": [0.0019, 0.019, 0.19, 1.8], "600 K": [0.0011, 0.011, 0.11, 1.1], "900 K": [0.00084, 0.0084, 0.084, 0.82]}, "c": {"300 K": [0.0019, 0.019, 0.19, 1.9], "600 K": [0.0013, 0.013, 0.13, 1.3], "900 K": [0.001, 0.01, 0.1, 1.0]}}, "fermi_level_below_the_valence_band_top_eV": {"300 K": [-0.2, -0.14, -0.08, -0.02], "600 K": [-0.46, -0.34, -0.22, -0.1], "900 K": [-0.72, -0.54, -0.36, -0.18]}, "conductivity_mass_in_electron_masses": {"300 K": [12, 12, 12, 12], "600 K": [17, 17, 17, 18], "900 K": [21, 21, 21, 22]}, "seebeck_mass_in_electron_masses": {"300 K": [17, 17, 17, 17], "600 K": [12, 12, 12, 12], "900 K": [10, 10, 10, 9.9]}, "highest_power_factor_over_relaxation_time_1e10_W_per_m_K2_s": {"300 K": 17, "600 K": 16, "900 K": 15}, "doping_at_that_power_factor_per_cm3": {"300 K": 1e+21, "600 K": 1e+21, "900 K": 1e+21}, "seebeck_coefficient_at_that_power_factor_microvolt_per_K": {"300 K": 267, "600 K": 312, "900 K": 338}, "gap_of_these_bands_eV": 5.05}, "structure": {"cell": {"a": 4.225, "b": 10.909, "c": 5.973}, "sites": [["Rb", "4a", 0, 0.1526, 0], ["O", "4a", 0, 0.1592, 0.4905], ["O", "4a", 0, 0.4666, 0.1015], ["H", "4a", 0, 0.4892, 0.2582], ["H", "8b", 0.1914, 0.1088, 0.5355]], "relaxed_in": "r²SCAN", "starting_structure": "a calculated one from the Materials Project"}, "ground_state": {"method": "r²SCAN", "program": "dft", "energy_above_hull_meV_per_atom": 0, "magnetic_order": "none"}, "notes_on_the_results": {"notes": ["The holes are so heavy that they may hop rather than move in bands, which the calculation assumes.", "The bands have a gap of 5.05 eV, against a gap of 5.06 eV without spin–orbit coupling.", "Within 0.3 eV of their top, the valence bands have maxima at a point near k = (0.26, 0.99, 0) (2 valleys, shared by 2 bands), at Γ (one valley, 0.07 eV lower), at a point near k = (0.57, 0.01, 0.4) (2 valleys, 0.15 eV lower), at a point near k = (0.42, 1, 0.5) (2 valleys, 0.15 eV lower) and further off at other points. Here k is in the reciprocal axes of the conventional cell. Valleys with a barrier of under 15 meV between them count as one.", "The highest power factor is sought among the dopings of 10¹⁷ to 10²¹ per cm³ that give the coefficient the carriers' own sign, and leave the Fermi level within 0.5 eV of the gap. At 300, 600 and 900 K it is still rising at one of those limits."]}, "run_times": {"this_property": ["r²SCAN+SOC single point with band energies, 3 runs (12 atoms, 80 k-points): from 6 s (bands at 27 k-points) to 12 s (bands at 60 k-points) on 16 vCPUs (AMD EPYC), summing to 28 s.", "BoltzTraP2, band interpolation and Boltzmann transport (12 atoms, 14 bands, 114 irreducible k-points): 7 s on 4 vCPUs (AMD EPYC).", "BoltzTraP2, band interpolation and search for valleys (12 atoms, 14 bands, 114 irreducible k-points): 4 s on 4 vCPUs (AMD EPYC).", "Together these used 8.2 vCPU-minutes."]}}